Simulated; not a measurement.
{"property": "adsorption energy", "adsorbate": "GeH4", "adsorbate_name": "germane", "adsorbate_formula": "H4Ge", "surface": "bare amorphous InGaZnO₄", "series": ["Adsorption of the hydrides of Ge, As, Se and Br on bare amorphous InGaZnO₄, changing the element", "Adsorption of the compounds MH4 on bare amorphous InGaZnO₄, changing the central atom M"], "definition": "The energy of the slab with one adsorbate, less those of the relaxed clean slab and the free adsorbate, so that a negative one means binding. It has no zero-point, thermal or spin–orbit term.", "method": "Plane-wave PAW DFT, with a dipole correction and Gaussian smearing of 0.01 eV, extrapolated to none. r²SCAN+rVV10 relaxed the slabs at a cutoff of 570 eV with the Γ point. rev-vdW-DF2, RPBE-D3, HSE06-D3 and ωB97M-V are self-consistent single points on those structures, at 510 eV (570 for ωB97M-V). D3 is the dftd3 library's, with zero damping for RPBE and Becke–Johnson damping for HSE06. The free adsorbate is in a box, at Γ. The DFT code's cutoffs are the middle of a smooth edge, and its single points have its search for lower electronic states. The slab's runs have no spin, and that with the adsorbate was tested for a magnetic state.", "slab": "The slab was cut from a glass that the learned potential PET-MAD-S 1.6 quenched from the melt, and that r²SCAN+rVV10 relaxed to zero stress. Its lower part is held, and carries three split water molecules. That potential placed the water, and annealed the slab, and r²SCAN+rVV10 then chose among several forms. Its cell has 51 O, 12 Zn, 12 In, 12 Ga and 6 H, and one adsorbate on one side, which is 0.86 per nm².", "search": "The learned potential PET-MAD with D3 proposed poses from 80 starts and 48 further moves. DFT took a few steps in 10 trials, and went on to relax 4. The search was for the whole molecule, and didn't look for its reactions, whose products may lie much lower. Starts were put in contact, so a barrier may lie between the gas and a structure here.", "known_errors": "Against 25 measured energies of small molecules on bare MgO, TiO₂ and ZnO, r²SCAN+rVV10 passed our check. It missed them by 0.12 eV on average (20% of their mean), always binding too strongly, and changes between like cases by 0.08 eV (23%). The other methods' errors in the energies were 9% in rev-vdW-DF2, 17% in RPBE-D3, 24% in HSE06-D3 and 19% in ωB97M-V. None of those adsorbates had Ge, so this case counts as unchecked. In 76 adsorptions of molecules on silicon and, less often, its oxide and nitride, mostly weak ones, the mean differences from our values corrected to CCSD(T) were 8% (0.05 eV) for r²SCAN+rVV10, 10% for rev-vdW-DF2, 12% for ωB97M-V, 15% for RPBE-D3 and 17% for HSE06-D3. In 70 random cases, two searches that were at least as thorough as this one differed by over 0.05 eV in five (by up to 1.2 eV, or about 50%), and in a sixth only one of them found a minimum with the molecule whole. So a lower structure is missed in a few per cent or more. In 25 cases, 1.3 to 2 times the area moved the energy by 0.02 eV on average (1%), and 0.19 at most. In 27 cases on nine crystalline faces, a slab half as thick again moved it by 0.01 eV on average (1%) and 0.08 at most, but on rutile TiO₂(110) the thickness moved it by up to 0.3 eV (12%). ", "notes": ["This is one patch of 1.2 nm² of one glass, whose sites differ from each other and from other patches'."], "adsorption_energy_eV": {"r²SCAN+rVV10": -0.64, "rev-vdW-DF2": -0.51, "RPBE-D3": -0.55, "HSE06-D3": -0.66, "ωB97M-V": -0.6}, "agreement": "The 5 functionals agree on the sign. They span 0.15 eV, or 23% of r²SCAN+rVV10's value.", "log10_of_the_desorption_rate_per_s": {"about": "Only an estimate, which takes the binding energy for the barrier. Its prefactor of 1e15 per second is assumed, and could be off by two or three powers of ten. Each 0.1 eV of error in the energy is about another, and r²SCAN+rVV10 mostly binds too strongly, so the true rate is probably higher, and may lie outside the range. A reaction may come first.", "150 °C": {"r²SCAN+rVV10": 7, "range_over_the_functionals": [7, 9]}, "300 °C": {"r²SCAN+rVV10": 9, "range_over_the_functionals": [9, 11]}}, "in_r²SCAN+rVV10": {"geometry": {"about": "A bond here is a distance within 0.4 Å of the sum of two covalent radii, or 0.3 Å with H, and a partial one within about 0.7 Å.", "binding": "Its H is near enough to the surface's Zn for a long or partial bond.", "bonds_to_the_surface": {"adsorbate H (which had bonds to 1 Ge) to surface Zn (which had bonds to 3 O)": {"ang": [1.85], "bond_index_ICOBI": [0.07]}}, "height_of_its_lowest_Ge_over_the_outermost_O_ang": 1.0, "its_most_changed_bonds_free_and_adsorbed_ang": {"Ge–H": [[1.52, 1.581], [1.519, 1.506], [1.519, 1.518], [1.519, 1.519]]}, "largest_move_in_the_slab_but_for_H_ang": {"Zn": 0.19}, "shortest_distance_to_its_periodic_images_ang": 8.51}, "parts_of_the_energy_eV": {"straining_the_slab": 0.08, "straining_the_adsorbate": 0.08, "joining_the_two_in_those_shapes": -0.8}, "rVV10's_term_within_the_whole_eV": -0.18, "bader_charges_e": {"net_on_the_adsorbate's_atoms": 0.1, "at_its_closest_bonds_before_and_after": {"adsorbate H (which had bonds to 1 Ge)": [-0.33, -0.39], "surface Zn (which had bonds to 3 O)": [1.28, 1.26]}}, "dipole_of_the_free_adsorbate_debye": 0.0, "shift_of_the_vacuum_level_on_adsorption_eV": -0.56, "vibrations": {"about": "Harmonic and unscaled. The slab is fixed. Modes against the surface are rough, and those under 100 cm⁻¹ aren't listed.", "free_per_cm": [2177, 2176, 2176, 2163, 942, 941, 822, 820, 820], "adsorbed_per_cm": [2246, 2182, 2167, 1882, 1029, 900, 836, 803, 771, 394, 199, 184], "change_of_zero_point_energy_on_adsorption_eV": 0.04}, "structure": {"about": "In Å, from the slab's nearest atom, with z along the outward normal.", "cell_ang": [[10.829, 0.0, 0.0], [0.318, 10.751, 0.0], [0.0, 0.0, 28.0]], "adsorbate": ["Ge 0.96 0.66 2.74", "H 0.99 -0.08 4.07", "H 2.34 0.78 2.14", "H 0.18 1.95 2.77", "H 0.18 -0.35 1.81"], "nearest_atoms_of_the_slab": ["Zn 0.00 0.00 0.00", "O 3.18 1.40 -0.60", "O 2.29 3.74 1.75", "O 1.33 -1.26 -0.74", "O -1.86 -0.22 -0.39", "O 0.36 1.85 -0.24", "In 3.76 2.99 0.60", "Zn 3.36 -0.44 -0.60", "O -1.92 -2.98 1.39", "Ga -2.30 -1.97 -0.08", "Zn 2.30 -2.80 0.20", "Ga -0.75 3.29 -0.58", "O -0.17 4.85 0.24", "O 1.10 -4.00 0.88"]}}, "orbital_levels_from_the_vacuum_eV": {"about": "A thin slab's edges differ from a thick crystal's, and may be those of either face. An empty level within 1.2 eV of the vacuum is left out.", "r²SCAN+rVV10": {"clean_slab_over_the_whole_zone": {"highest_filled": -7.22, "lowest_empty": -5.28}, "free_adsorbate": {"highest_filled": -8.66}, "with_the_adsorbate_on_the_mesh": {"highest_filled": -6.78, "lowest_empty": -4.71, "shares_of_those_on_the_adsorbate": [0.0, 0.01]}}, "HSE06": {"clean_slab_over_the_whole_zone": {"highest_filled": -8.01, "lowest_empty": -4.99}, "free_adsorbate": {"highest_filled": -9.25}, "with_the_adsorbate_on_the_mesh": {"highest_filled": -7.59, "lowest_empty": -4.41, "shares_of_those_on_the_adsorbate": [0.0, 0.01]}}}, "runs_below": "They are those on the slab with its adsorbate, and any that ran out of memory. The references' had like inputs, and are left out with their warnings. The first steps were stopped after six on purpose, which the DFT code can call a failure.", "run_times": ["search for poses with the learned potential PET-MAD-S 1.6.0 and D3 (98 atoms): 623 s on 16 vCPUs (Intel Xeon).", "r²SCAN+rVV10 first steps from several poses in the DFT code, 3 runs (98 atoms): 204 to 265 s each on 8 vCPUs (AMD EPYC, Intel Xeon).", "r²SCAN+rVV10 relaxation, 4 runs (98 atoms): 25 to 124 s each on 8 vCPUs (AMD EPYC, Intel Xeon).", "r²SCAN+rVV10 forces at displaced structures, for vibrations, in the DFT code (98 atoms): 1,056 s on 8 vCPUs (Intel Xeon).", "r²SCAN+rVV10 single point, 2 runs (98 atoms): 167 to 234 s each on 8 vCPUs (AMD EPYC, Intel Xeon).", "rev-vdW-DF2 and RPBE single points (98 atoms): 96 s on 8 vCPUs (Intel Xeon).", "HSE06 single point (98 atoms): 560 s on 8 vCPUs (Intel Xeon).", "ωB97M-V single point (98 atoms): 734 s on 8 vCPUs (AMD EPYC)."]}